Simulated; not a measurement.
{"formula": "TaRhIr2", "space_group": "P4/mmm", "property": "plasma frequency and Fermi velocity", "method": {"name": "r²SCAN", "program": "The DFT code and BoltzTraP2 26.3.1", "known_error": "In our tests on 28 metals, its plasma frequencies missed the measured ones by 13% in the median and were mostly too high, most of all in the magnets Fe and FeSn, at 1.7 and 2.6 times the measured."}, "notes": ["BoltzTraP2 interpolated the bands from 320 irreducible k-points. The sums over the Fermi surface are at 300 K, without spin–orbit coupling. The plasma frequency is Drude's, unscreened. All electrons are taken to have one mean free path λ, which isn't calculated. Correlations that make electrons heavier are left out."], "values": {"plasma_frequency_eV": 5.4, "rms_fermi_velocity_1e5_m_per_s": 6.98, "resistivity_times_mean_free_path_1e-16_ohm_m2": 12.4, "lowest_plasma_frequency_eV": 5.19, "highest_plasma_frequency_eV": 5.5, "resistivity_times_mean_free_path_along_best_axis_1e-16_ohm_m2": 12.0, "resistivity_times_mean_free_path_along_worst_axis_1e-16_ohm_m2": 13.2}, "structure": {"cell": {"a": 3.896, "c": 3.869}, "sites": [["Ta", "1a", 0, 0, 0], ["Rh", "1c", 0.5, 0.5, 0], ["Ir", "2e", 0, 0.5, 0.5]], "relaxed_in": "r²SCAN", "starting_structure": "a calculated one from the Alexandria database"}, "ground_state": {"method": "r²SCAN", "program": "dft", "energy_above_hull_meV_per_atom": 0, "magnetic_order": "none"}, "notes_on_the_results": {"notes": ["The plasma frequency is 5.50 eV in the ab plane and 5.19 along c, with a root mean square of 5.40. On their own k-mesh, these sums have 0.34 states per eV and atom at the Fermi level.", "The resistivity times λ is 12.0 × 10⁻¹⁶ Ω m² in the ab plane and 13.2 along c, with a harmonic mean of 12.4."]}, "run_times": {"this_property": ["r²SCAN single point with band energies, 3 runs (4 atoms, 686 k-points): from 9 s (bands at 128 k-points) to 13 s (bands at 320 k-points) on 4 vCPUs (AMD EPYC), summing to 33 s.", "BoltzTraP2, band interpolation and Boltzmann transport, 2 runs (4 atoms): 9 s (6 bands, 128 irreducible k-points) and 10 s (5 bands, 320 irreducible k-points) on 4 vCPUs (AMD EPYC).", "Together these used 3.5 vCPU-minutes."]}}